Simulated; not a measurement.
{"formula": "Li10Zn3Ge4O16", "space_group": "P1", "property": "orbital make-up of the electronic states", "method": {"name": "r²SCAN, with Löwdin's projections of the states", "program": "our DFT code", "known_error": "In our tests on 61 crystals, our DFT code and VASP agreed within 0.05 eV on a centre and 1 point on a share nine times in ten, but another choice of orbitals often changes a share by 10 to 60% of itself, and typically moves a centre by 0.1 eV, or by 0.3 for an early metal's d and 0.7 for a metal's p."}, "notes": ["Our DFT code projects the states on free atoms' orbitals, made orthogonal by Löwdin's method, and our own script averages over energy, so counts and shares are approximate.", "A shell's centre is the mean energy of the middle 80% of its filled states, over all its element's atoms, and its marks are the means around their 10% and 90% points. Its count includes its share of the bonds, so a formally empty shell has one too.", "What a shell has below the lowest energy that is counted, as in the 2s bands of N, O and F, is left out, so its count can be short.", "In our tests against measurement (in arXiv:1505.05245 and arXiv:2007.11150), r²SCAN put the d states of Zn and Cd 1.6 to 3.2 eV too high.", "Energies are from the valence-band top, and states are counted down to −12 eV, or −17 for Zn 3d and Ge 4s. A shell may have gaps between its marks, so its centre is a mean and needn't be a level. Weight in a distant band can pull a mark far out, and the centre too.", "The shares of the highest filled and the lowest empty state are means over any states that are degenerate with them. Those within 0.3 eV can differ, since a flatter band nearby can outweigh that state.", "The remaining notes are on the crystal's structure and ground state.", "The gap in r²SCAN is typically 20 to 30% too narrow, by our tests."], "caution": "Some of these results are doubtful; see the notes after them.", "values": {"filled_shells": {"Zn 3d": {"electrons_per_atom": 9.9, "centre_eV": -3.86, "lower_mark_eV": -4.8, "upper_mark_eV": -1.3}, "Ge 4s": {"electrons_per_atom": 0.5, "centre_eV": -6.48, "lower_mark_eV": -6.9, "upper_mark_eV": -4.9}, "Ge 4p": {"electrons_per_atom": 1.0, "centre_eV": -3.52, "lower_mark_eV": -4.8, "upper_mark_eV": -2.0}, "O 2p": {"electrons_per_atom": 5.2, "centre_eV": -1.9, "lower_mark_eV": -4.9, "upper_mark_eV": -0.3}}, "shares_within_0.3_eV_of_the_valence_band_top_percent": {"O 2p": 88, "Zn 3d": 9, "the rest": 2}, "shares_within_0.3_eV_of_the_conduction_band_bottom_percent": {"O 2p": 12, "Ge 4s": 9, "Ge 4p": 1, "the rest": 78}, "shares_of_the_highest_filled_state_percent": {"O 2p": 86, "Zn 3d": 12, "the rest": 2}, "shares_of_the_lowest_empty_state_percent": {"O 2p": 9, "Ge 4s": 8, "the rest": 82}}, "structure": {"cell": {"a": 5.175, "b": 6.303, "c": 10.817, "alpha": 89.91, "beta": 90.3, "gamma": 89.98}, "sites": [["Li", "1a", 0, 0, 0], ["Li", "1a", -0.0012, 0.2436, 0.7628], ["Li", "1a", 0.1171, 0.4976, 0.5044], ["Li", "1a", 0.1495, 0.2621, 0.2732], ["Li", "1a", 0.4311, 0.9709, 0.1756], ["Li", "1a", 0.4692, 0.5193, 0.1781], ["Li", "1a", 0.4881, 0.7448, 0.415], ["Li", "1a", 0.61, 0.7637, 0.9235], ["Li", "1a", 0.6209, 0.994, 0.6747], ["Li", "1a", 0.7703, 0.1904, 0.1513], ["Zn", "1a", -0.005, 0.5047, 1.0052], ["Zn", "1a", 0.122, 0.0043, 0.506], ["Zn", "1a", 0.619, 0.5011, 0.6723], ["Ge", "1a", 0.1223, 0.7473, 0.7522], ["Ge", "1a", 0.49, 0.2506, 0.9289], ["Ge", "1a", 0.6232, 0.2479, 0.4235], ["Ge", "1a", 0.9588, 0.7605, 0.2547], ["O", "1a", 0.0048, 0.7564, 0.9038], ["O", "1a", 0.0067, 0.5203, 0.6759], ["O", "1a", 0.009, 0.9757, 0.676], ["O", "1a", 0.0612, 0.9954, 0.1788], ["O", "1a", 0.0846, 0.5296, 0.1787], ["O", "1a", 0.0941, 0.75, 0.4043], ["O", "1a", 0.1476, 0.2554, 0.928], ["O", "1a", 0.4635, 0.7457, 0.7552], ["O", "1a", 0.5043, 0.473, 0.5024], ["O", "1a", 0.5084, 0.0228, 0.5034], ["O", "1a", 0.5179, 0.2487, 0.2693], ["O", "1a", 0.605, 0.2459, 0.7769], ["O", "1a", 0.6064, 0.4759, 0.0098], ["O", "1a", 0.6048, 0.0342, 0.0148], ["O", "1a", 0.6235, 0.7527, 0.2546], ["O", "1a", 0.9648, 0.2512, 0.4276]], "relaxed_in": "r²SCAN", "starting_structure": "a calculated one from the Materials Project"}, "ground_state": {"method": "r²SCAN", "program": "our DFT code", "energy_above_hull_meV_per_atom": 14, "magnetic_order": "none"}, "notes_on_the_results": {"notes": ["The rest of the states lies in shells that aren't named, such as most elements' outer s, or in no orbital, as between the atoms. At the conduction-band bottom it is so large that the named shells are a poor description. Most metals' empty p shells aren't projected on, so their neighbours' counts and shares take in part of that weight.", "The remaining notes are on the crystal's structure and ground state.", "Learned potentials relaxed some other structures of this formula and put them higher, and DFT didn't calculate them, so one may still be lower."]}, "run_times": {"this_property": ["Our DFT code, r²SCAN single point with density of states (33 atoms, 60 k-points, 495-point k-mesh for the density of states): 3.4 min on 16 vCPUs (Intel Xeon)."]}}